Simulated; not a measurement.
{"formula": "Ba5BiP2", "space_group": "I4/mcm", "property": "relaxed structure and formation energy", "method": {"name": "r²SCAN+rVV10", "program": "dft", "known_error": "On compounds with a large volume per atom in our tests, it missed measured formation enthalpies by 0.06 eV per atom and volumes by 1.7% on average. Its competing phases and elements may have used one too. Put on one zero, their energies agreed within 0.13 meV per atom in nine of ten, but about one magnetic run in fifty ended in another state."}, "notes": ["A learned potential took the relaxation's first steps, and DFT finished it. No distortion of lower symmetry was looked for, except any that an order of spins or orbitals brings, so the crystal may be unstable against one.", "The values with spin–orbit coupling rest on a further run, with no atom moved and the spins started along c. All the others leave it out.", "The hull is built from a list of measured and predicted phases of these elements, in the same method. Most of those were relaxed by a learned potential and then loosely by DFT, which in a few left the potential's cell as it was.", "Without spin–orbit coupling, which lowers free atoms of Tl, Pb, Bi and Po, the cohesive energy is too high.", "A label such as Ba1 counts that element's sites, in the structure's order.", "The formation energy is relative to bcc Ba, rhombohedral Bi and black P (measured enthalpies usually start from red P or else from white P, which lies higher).", "Our list of phases has no other structure of this formula, so none was compared."], "caution": "Some of these results are doubtful; see the notes after them.", "values": {"formation_energy_eV_per_atom": -1.207, "energy_above_hull_meV_per_atom": 0, "cohesive_energy_eV_per_atom": 3.8, "band_gap_eV": 0.0, "states_at_fermi_level_per_eV_per_atom": 0.08, "unenhanced_sommerfeld_coefficient_mJ_per_K2_per_mol_of_atoms": 0.2, "density_g_per_cm3": 5.21, "volume_Å3_per_atom": 38.14, "magnetic_order": "ferromagnetic", "kind_of_order_is_decided_in_this_method": false, "net_moment_μB_per_formula_unit": 0.99, "formation_energy_with_spin_orbit_eV_per_atom": -1.201, "band_gap_with_spin_orbit_eV": 0.0, "states_at_fermi_level_with_spin_orbit_per_eV_per_atom": 0.09, "dimensions_of_bonding": 3, "is_polar": false, "nearest_neighbours_Å": {"Ba–P": 3.15, "Ba–Bi": 3.85}, "neighbours": {"Ba1": "4 P at 3.36 Å and 2 Bi at 3.85 Å", "Ba2": "3 P (1 at 3.15 and 2 at 3.41 Å), 1 Ba at 3.79 Å and 2 Bi at 3.85 Å", "Bi": "10 Ba at 3.85 Å", "P": "8 Ba (2 at 3.15, 2 at 3.36 and 4 at 3.41 Å)"}, "lowest_mixture_of_other_formulas": [{"formula": "Ba5P3", "space_group": "P6_3/mcm", "share_of_atoms": 0.5, "formation_energy_eV_per_atom": -1.191, "structure_is_by_analogy": true}, {"formula": "Ba5Bi2P", "space_group": "Pnma", "share_of_atoms": 0.5, "formation_energy_eV_per_atom": -1.184, "structure_is_by_analogy": true}], "energy_above_that_mixture_meV_per_atom": -20}, "structure": {"cell": {"a": 8.902, "c": 15.401}, "sites": [["Ba", "4c", 0, 0, 0], ["Ba", "16l", 0.1506, 0.6506, 0.1313], ["Bi", "4a", 0, 0, 0.25], ["P", "8h", 0.3428, 0.8428, 0]], "relaxed_in": "r²SCAN+rVV10", "before_relaxation": {"source": "a guess, made by putting other elements into another crystal's structure, and relaxing or resizing it with learned potentials", "space_group": "I4/mcm", "cell": {"a": 8.866, "c": 15.577}, "sites": [["Ba", "4c", 0, 0, 0], ["Ba", "16l", 0.1524, 0.6524, 0.1299], ["Bi", "4a", 0, 0, 0.25], ["P", "8h", 0.3417, 0.8417, 0]]}}, "notes_on_the_results": {"notes": ["The states at the Fermi level are averaged over about 0.1 eV. Its bands overlap so little that this average may be what gives it most of them, so they and the Sommerfeld coefficient are only rough.", "Through its 4 P, Ba1 shares edges with 8 Ba, and corners with 12 Ba (Ba–P–Ba 136 to 139°). Through its 3 P, Ba2 shares a face with 1 Ba, edges with 4 Ba, and corners with 10 Ba (Ba–P–Ba 94 to 146°). That count leaves out Bi.", "The relaxed crystal is itself among the listed phases, one built by analogy with a form of Ba₅Si₂Bi.", "The magnetic order is undecided, since a rougher run with opposed spins, which are slight within the atomic spheres, ended near or below parallel spins and wasn't followed up. DFT often gives a metal weak moments that the real one lacks, so this one's may not be real.", "It has no gap, as the valence and conduction bands overlap, by at least 0.07 eV.", "With spin–orbit coupling it has no gap, as the valence and conduction bands, of both spins together, overlap by at least 0.08 eV. Without it there is none, as they overlap by at least 0.07 eV. The two overlaps come from different k-points, so a change in them needn't all be the coupling's.", "Its bands, in r²SCAN+rVV10, touch or overlap only slightly, and that functional can close a real gap."]}, "run_times": {"relaxation_and_ground_state": ["The learned potential PET-MAD, first guess at the structure, which DFT may not use (16 atoms): 13 s on 4 vCPUs (AMD EPYC).", "r²SCAN+rVV10 single point, 2 runs (16 atoms): 13 s (75 k-points, light settings) and 24 s (16 k-points, spin-polarised) on 4 vCPUs (AMD EPYC).", "r²SCAN+rVV10 single point, 7 runs (16 atoms, 75 k-points, spin-polarised, light settings): 11 to 27 s each on 16 vCPUs (AMD EPYC), summing to 2.0 min.", "r²SCAN+rVV10 relaxation, 4 runs (16 atoms): from 12 s (144 k-points, 2 steps) to 27 s (75 k-points, spin-polarised, 5 steps) on 16 vCPUs (AMD EPYC), summing to 82 s.", "r²SCAN+rVV10 single point with band energies, 4 runs (16 atoms, 144 k-points, spin-polarised): from 19 s (bands at 6 k-points) to 34 s (bands at 61 k-points) on 16 vCPUs (AMD EPYC), summing to 1.7 min.", "r²SCAN+rVV10 single point with density of states (16 atoms, 32 k-points, 256-point k-mesh for the density of states, spin-polarised): 20 s on 16 vCPUs (AMD EPYC).", "r²SCAN+rVV10+SOC single point with density of states (16 atoms, 32 k-points, 256-point k-mesh for the density of states): 5.4 min on 16 vCPUs (AMD EPYC).", "r²SCAN+rVV10+SOC single point with band energies (16 atoms, 32 k-points, bands at 15 k-points): 3.5 min on 16 vCPUs (AMD EPYC).", "Together these used 3.9 vCPU-hours."]}}